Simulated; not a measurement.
{"formula": "Mg3MnSe4", "space_group": "Pmn2_1", "property": "lattice thermal conductivity", "of": {"temperature_K": 300}, "method": {"name": "the phonons' Boltzmann equation with three-phonon, four-phonon and isotope scattering but none by spins, and wave-like tunnelling between branches, on forces from r²SCAN+rVV10", "program": "The DFT code, phono3py 4.13 and FourPhonon 1.3, with our own scripts for the force constants", "known_error": "In our test of r²SCAN near 300 K on 44 crystals that are bonded in three dimensions, it lay typically 13% above single crystals' measured values and 50% above polycrystals', and one in ten was off by a factor of 2. None of those was a metal or a magnet, or held hydrogen."}, "notes": ["The conductivity is a mean over directions, for the perfect lattice as it is at 0 K, whether or not that survives to this temperature.", "The force constants were fitted to the forces in 46 randomly displaced supercells, with Born charges found by perturbation theory with PBEsol+U, on the crystal as relaxed in that, with a U of 3.9 eV on Mn.", "The strongest bonds set the cubic forces' share, which says little of a loosely held atom.", "The carriers' medians are weighted by the heat that each mode carries, and that of the free path needn't be the product of the other two. These medians follow whichever modes still carry the heat, so more scattering can raise them.", "Branches are counted from the lowest at each wavevector.", "The phonons' mesh has 441 wavevectors, and a listed mode's share of the heat is that of all its equivalent wavevectors together. The modes nearest Γ also stand for the longer waves that the mesh misses, so their shares, and those of the lowest frequencies, depend on the mesh. The four-phonon rates are sampled at random, so the lifetime and share of a mode that is scattered mostly that way can be far off.", "Tunnelling between branches is in the conductivity, and is left out of the shares of the heat and of the medians.", "The crystal is taken as perfectly ordered, and any mixing of its elements on one kind of site, as in a solid solution, would usually lower the conductivity, and greatly if their masses differ widely.", "An element's sites are numbered in the order in which the structure lists them.", "The heat capacity and the diffusivity too are the vibrations' alone.", "Wavevectors q are in the reciprocal axes of the conventional cell.", "The remaining notes are on the crystal's structure and ground state.", "Without a U, the gap in r²SCAN+rVV10 of a compound with moments on an open d shell can be several times too narrow.", "r²SCAN+rVV10 can choose the wrong magnetic order, or give one to a crystal that really has none."], "structure": {"cell": {"a": 8.386, "b": 7.261, "c": 6.782}, "sites": [["Mg", "2a", 0, 0.1652, 0], ["Mg", "4b", 0.2504, 0.6671, -0.0004], ["Mn", "2a", 0, 0.8327, 0.4993], ["Se", "2a", 0, 0.1633, 0.6207], ["Se", "2a", 0, 0.8322, 0.1249], ["Se", "4b", 0.2483, 0.6678, 0.6204]], "relaxed_in": "r²SCAN+rVV10", "starting_structure": "a guess, made by putting other elements into another crystal's structure, and relaxing or resizing it with learned potentials"}, "values": {"conductivity_W_per_m_K": 13, "conductivity_by_axis_W_per_m_K": {"a": 12, "b": 12, "c": 14}, "isotopically_pure_conductivity_W_per_m_K": 13, "conductivity_in_100_nm_grains_W_per_m_K": 6.1, "conductivity_by_axis_within_one_100_nm_grain_W_per_m_K": {"a": 5.8, "b": 5.7, "c": 6.7}, "frequency_below_which_heat_is_carried_in_100_nm_grains_cm-1": {"50%": 62, "90%": 113}, "percent_of_heat_by_the_lowest_three_branches_in_100_nm_grains": 40, "lattice_thermal_diffusivity_mm2_per_s": 8.6, "isochoric_heat_capacity_MJ_per_m3_K": 1.49, "heat_carriers": {"median_free_path_nm": 140, "median_speed_km_per_s": 2.0, "median_lifetime_ps": 67, "percent_of_heat_capacity_that_carries_half_the_heat": 1.5}, "frequency_below_which_heat_is_carried_cm-1": {"50%": 40, "90%": 93}, "percent_of_heat_by_frequency_cm-1": {"0 to 20": 11, "20 to 40": 39, "40 to 60": 21, "60 to 80": 13, "80 to 100": 9, "100 to 120": 4, "over 120": 4}, "percent_of_heat_by_branch": {"1": 20, "2": 23, "3": 23, "4": 4, "5": 2, "6": 3, "7 to 48": 26}, "modes_that_carry_the_most_heat": [{"branch": 3, "at": "q = (1/7, 0, 1/9)", "equivalent_wavevectors": 4, "frequency_cm-1": 35, "speed_km_per_s": 4.3, "lifetime_ps": 160, "percent_of_heat": 3.3}, {"branch": 3, "at": "q = (0, 0, 1/9)", "equivalent_wavevectors": 2, "frequency_cm-1": 27, "speed_km_per_s": 4.8, "lifetime_ps": 220, "percent_of_heat": 3.2}, {"branch": 3, "at": "q = (1/7, 1/7, 0)", "equivalent_wavevectors": 4, "frequency_cm-1": 38, "speed_km_per_s": 4.3, "lifetime_ps": 140, "percent_of_heat": 3.1}, {"branch": 3, "at": "q = (0, 1/7, 0)", "equivalent_wavevectors": 2, "frequency_cm-1": 30, "speed_km_per_s": 4.4, "lifetime_ps": 190, "percent_of_heat": 2.9}, {"branch": 3, "at": "q = (1/7, 0, 0)", "equivalent_wavevectors": 2, "frequency_cm-1": 25, "speed_km_per_s": 4.4, "lifetime_ps": 200, "percent_of_heat": 2.5}, {"branch": 3, "at": "q = (1/7, 1/7, 1/9)", "equivalent_wavevectors": 8, "frequency_cm-1": 45, "speed_km_per_s": 4.2, "lifetime_ps": 64, "percent_of_heat": 2.4}, {"branch": 3, "at": "q = (0, 1/7, 1/9)", "equivalent_wavevectors": 4, "frequency_cm-1": 38, "speed_km_per_s": 4.4, "lifetime_ps": 97, "percent_of_heat": 2.2}, {"branch": 2, "at": "q = (1/7, 0, 1/9)", "equivalent_wavevectors": 4, "frequency_cm-1": 18, "speed_km_per_s": 2.5, "lifetime_ps": 210, "percent_of_heat": 1.5}], "heat_capacity_weighted_anharmonic_linewidth_percent_of_frequency": 0.92, "cubic_forces_at_classical_thermal_displacements_percent_of_harmonic": 22, "four_phonon_percent_of_heat_carrying_phonons_scattering": 19, "tunnelling_percent_of_conductivity": 1}, "ground_state": {"method": "r²SCAN+rVV10", "program": "dft", "energy_above_hull_meV_per_atom": 29, "magnetic_order": "antiferromagnetic"}, "notes_on_the_results": {"notes": ["The forces are those of the antiferromagnetic state that was calculated, at 0 K. Its spins then have less symmetry than the crystal, so the fit averages the force constants over their domains, and misses the harmonic forces by 0.6%. Heat that the spins carry is left out, and so is their scattering of phonons. That scattering would lower the lattice's part, above all where the spins are disordered. In our test at 300 K, MnF₂, MnO and MnTe, and NiO and Fe₂O₃ with a U, came out at 0.7 to 1.4 times their measured conductivities, but Cr₂O₃ at 3.4 times.", "The conductivity would be 26% higher without four-phonon scattering, and 1% lower in the relaxation-time approximation.", "Our own correction for the longest sound waves, which phono3py's mesh samples poorly, gives 12% of the conductivity.", "The grains' walls are taken to scatter every phonon. The conductivity in grains includes 0.18 W/(m K) of tunnelling, which was calculated again with the walls' scattering added to the modes' widths. The values by axis within one grain include tunnelling.", "By the fitted force constants, the lowest optical mode at Γ is 51 cm⁻¹, moving the atoms mostly along a, with 66% of its kinetic energy on Se (59% on Se3), 24% on Mn and 10% on Mg; and the lowest mode of the waves that double the cell, at q = (0, 1/2, 0), is 39 cm⁻¹, moving the atoms mostly along a, with 69% of its kinetic energy on Se (45% on Se3 and 12% on Se1), 18% on Mn and 14% on Mg. Under 40 cm⁻¹ the fit can be off by tens of cm⁻¹, and can hide a weak instability. A mode can be low because its atoms are heavy, so these shares needn't show which atom is held most loosely.", "A separate calculation of its harmonic spectrum, by frozen waves, found no imaginary mode at its own wavevectors."]}, "run_times": {"this_property": ["Drawing of randomly displaced supercells: 3 s on 4 vCPUs (AMD EPYC).", "r²SCAN+rVV10 single point, 50 runs (spin-polarised): from 36 s (96 atoms, 3 k-points) to 4.0 min (160 atoms, 4 k-points) on 16 vCPUs (AMD EPYC), summing to 68 min.", "PBEsol+U single point, 2 runs (32 atoms, spin-polarised): 17 s (16 k-points) and 46 s (54 k-points) on 16 vCPUs (AMD EPYC).", "PBEsol+U relaxation (32 atoms, 16 k-points, spin-polarised, 4 steps): 26 s on 16 vCPUs (AMD EPYC).", "PBEsol+U single point with band energies, 3 runs (32 atoms, 54 k-points, spin-polarised): from 48 s (bands at 6 k-points) to 2.6 min (bands at 59 k-points) on 16 vCPUs (AMD EPYC), summing to 4.4 min.", "PBEsol+U DFPT permittivity and Born charges with their ground state (32 atoms, 16 k-points, further k-points of its own for the field's response, spin-polarised): 6.2 min on 16 vCPUs (AMD EPYC).", "phono3py and FourPhonon, phonon Boltzmann transport with three-phonon scattering and randomly sampled four-phonon processes, after a fit of force constants to given forces (16 atoms, 441 three-phonon q-points): 2.9 min on 16 vCPUs (AMD EPYC).", "Together these used 22 vCPU-hours."]}}